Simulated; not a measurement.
{"formula": "NaYRuH6", "space_group": "F-43m", "property": "point defect", "of": {"defect": "interstitial Y"}, "method": {"name": "HSE06 supercell at one k-point, with the atoms held where r²SCAN left them after a search in PBEsol, and corrected for its size", "program": "VASP 6.6.1, with our DFT code for the band gap and the permittivities, and pydefect 0.10.1 for the correction"}, "notes": ["This method has missed carriers that trap themselves on low-spin Co in its oxides, so it may miss one on Ru here, and a level near a band edge may in truth be deeper.", "In such a compound of Ru, HSE06's gap may be too wide as well as too narrow, and the levels' depths err with it.", "The remaining notes are on the crystal's structure and ground state.", "The gap in r²SCAN is typically 20 to 30% too narrow, by our tests."], "caution": "Some of these results are doubtful; see the notes after them.", "structure": {"cell": {"a": 6.994}, "sites": [["Na", "4a", 0, 0, 0], ["Y", "4b", 0.5, 0.5, 0.5], ["Ru", "4c", 0.25, 0.25, 0.25], ["H", "24g", 0.0075, 0.25, 0.25]], "relaxed_in": "r²SCAN", "starting_structure": "a calculated one, made by putting other elements into a structure from the Materials Project or the Crystallography Open Database and relaxing it with the learned potential PET-OMat"}, "values": {"host_band_gap_eV": 3.95, "stable_charges": [3, 2, 1, 0], "transition_levels": [{"charges": "+3/+2", "above_valence_band_eV": null, "below_conduction_band_eV": null}, {"charges": "+2/+1", "above_valence_band_eV": null, "below_conduction_band_eV": null}, {"charges": "+1/0", "above_valence_band_eV": null, "below_conduction_band_eV": null}]}, "ground_state": {"method": "r²SCAN", "program": "our DFT code", "energy_above_hull_meV_per_atom": 0, "magnetic_order": "none"}, "notes_on_the_results": {"notes": ["Charges from +3 to −1 were calculated, in a supercell of 72 atoms whose images lie 9.9 Å apart. There, at one mean-value k-point, away from Γ, VASP relaxed 20 defect structures with PBEsol, and then, with r²SCAN, the best at each charge that the defect held. A relaxation stops, often at its first step in the second functional, once it is predicted to gain under 4 meV more in the first or 8 meV in the second, and that gain is counted. One that runs out of steps may have up to 50 meV left. The size correction (after Kumagai and Oba) uses a static permittivity of 11.8.", "VASP then ran HSE06 on four of the defect's structures and on the perfect cell, with the atoms held. Those are the states that were stable in r²SCAN or might become so, and the hybrid hasn't tested any other charge. The valence-band top is the perfect cell's highest level, moved by r²SCAN's step from its k-point to the true top, and the gap of 3.9 eV is HSE06's by our DFT code.", "A carrier is widely spread in the hybrid. In so small a cell its exchange with itself and the size correction then make its level too deep, so that isn't settled.", "As the Fermi level rises through the gap, the defect's charge goes from +3 to +2, then +1, then 0. (+3/+2) isn't settled, and came out 3.10 eV above the valence-band top and 0.85 eV below the conduction-band bottom. (+2/+1) isn't settled, and came out 3.60 eV above the valence-band top and 0.35 eV below the conduction-band bottom. (+1/0) isn't settled, and came out 3.94 eV above the valence-band top and 0.01 eV below the conduction-band bottom. No negative state was found to be stable in the gap.", "Counting from the valence-band top, the study from r²SCAN's energies, in the same gap, has (+3/+2) at 3.37 eV; (+2/+1) at 3.80 eV; (+1/0) not settled. Not all of that study's levels are settled.", "At a charge of +3, it has 12 H at 2.38 to 2.45 Å and 1 Ru at 2.89 Å, and one Na atom has moved 3.1 Å away from it. At a charge of +2, with one unpaired electron and 57% of the atoms' spin on three Ru and one Y, it has 12 H at 2.36 to 2.47 Å, and one Na atom has moved 3.1 Å away from it. At a charge of +1, with two unpaired electrons and 57% of the atoms' spin on four Ru and one Y, it has 12 H at 2.36 to 2.48 Å, and one Na atom has moved 3.1 Å away from it. At a charge of 0, with three unpaired electrons and 68% of the atoms' spin on seven Ru and one Y, it has 12 H at 2.37 to 2.46 Å, and one Na atom has moved 3.1 Å away from it.", "At a charge of +1 and 0 a carrier has a wide orbital, which in so small a cell gains up to 0.19 eV too much by exchange with itself, so it may be bound that much less.", "Each charge's spin was chosen at a k-point that splits degenerate levels, and in PBEsol unless another came close there, so a higher one may be the true one. Only its likeliest places were calculated, so a lower one may have been missed. At a charge of +3, +2, +1 and 0 it has pushed one Na so far that it may have taken that atom's site, and left that atom as the interstitial. The two may then cost less apart. Only the nearest neighbours are listed, so longer bonds may be left out."], "on_the_method": {"known_error": "This sort of defect wasn't checked systematically, but donors' levels deeper than 0.1 eV were 0.3 eV from measured ones on average, and anion vacancies' 0.5 eV."}}, "run_times": {"this_property": ["Our DFT code, r²SCAN single point (9 atoms, 5×5×5 k-mesh): 5 s on 4 vCPUs (Intel Xeon).", "Our DFT code, HSE06 single point with band energies (9 atoms, 5×5×5 k-mesh, bands at 3 k-points): 11 s on 16 vCPUs (Intel Xeon).", "Our DFT code, r²SCAN single point with band energies (9 atoms, 6×6×6 k-mesh, bands at 4 k-points): 8 s on 4 vCPUs (Intel Xeon).", "Our DFT code, r²SCAN DFPT Γ-point phonons, permittivity and Born charges with their ground state (9 atoms, 6×6×6 k-mesh, further k-points of its own for the field's response): 20 s on 16 vCPUs (Intel Xeon).", "pydefect, finite-size charge corrections, 23 runs: 1 to 3 s each on 4 vCPUs, summing to 48 s.", "Its runs, timed or not, include those on the perfect crystal, and the semilocal search for the defect's structures."]}}